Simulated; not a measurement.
{"formula": "CsLaMgTe3", "space_group": "Cmcm", "property": "relaxed structure and formation energy", "method": {"name": "r²SCAN+rVV10", "program": "dft"}, "notes": ["A learned potential took the relaxation's first steps, and DFT finished it. No distortion of lower symmetry was looked for, except any that an order of spins or orbitals brings, so the crystal may be unstable against one.", "The values with spin–orbit coupling rest on a further run, with no atom moved. All the others leave it out.", "The hull is built from a list of measured and predicted phases of these elements, in the same method. Most of those were relaxed by a learned potential and then loosely by DFT, which in a few left the potential's cell as it was.", "A label such as Te1 counts that element's sites, in the structure's order.", "The formation energy is relative to bcc Cs, double hcp La, hcp Mg and trigonal Te.", "Our list of phases has no other structure of this formula, so none was compared.", "The gap in r²SCAN+rVV10 is typically 20 to 30% too narrow, by our tests.", "With spin–orbit coupling a gap in r²SCAN+rVV10 is usually too narrow, so it needn't be nearer the real one than the gap without."], "structure": {"cell": {"a": 4.676, "b": 16.559, "c": 12.324}, "sites": [["Cs", "4c", 0, 0.2568, 0.25], ["La", "4a", 0, 0, 0], ["Mg", "4c", 0, 0.5396, 0.25], ["Te", "4c", 0, 0.9402, 0.25], ["Te", "8f", 0, 0.3723, 0.5592]], "relaxed_in": "r²SCAN+rVV10", "before_relaxation": {"source": "a calculated one from the Alexandria database", "space_group": "Cmcm", "cell": {"a": 4.706, "b": 17.22, "c": 12.411}, "sites": [["Cs", "4c", 0, 0.2541, 0.25], ["La", "4a", 0, 0, 0], ["Mg", "4c", 0, 0.5352, 0.25], ["Te", "4c", 0, 0.9386, 0.25], ["Te", "8f", 0, 0.3779, 0.5608]]}}, "values": {"formation_energy_eV_per_atom": -1.52, "energy_above_hull_meV_per_atom": 8, "cohesive_energy_eV_per_atom": 3.91, "band_gap_eV": 2.19, "gap_is_direct": false, "least_direct_gap_eV": 2.32, "density_g_per_cm3": 4.73, "volume_Å3_per_atom": 39.76, "magnetic_order": "none", "formation_energy_with_spin_orbit_eV_per_atom": -1.514, "band_gap_with_spin_orbit_eV": 1.98, "least_direct_gap_with_spin_orbit_eV": 2.1, "dimensions_of_bonding": 3, "is_polar": false, "nearest_neighbours_Å": {"Mg–Te": 2.77, "La–Te": 3.24, "Cs–Te": 3.83}, "neighbours": {"Cs": "8 Te (2 at 3.83, 4 at 3.95 and 2 at 4.26 Å)", "La": "6 Te at 3.24 Å [LaTe₆ octahedron]", "Mg": "4 Te (2 at 2.77 and 2 at 2.86 Å) [MgTe₄ tetrahedron, angles 108 to 116°]", "Te1": "2 Mg at 2.86 Å (110° apart), 2 La at 3.24 Å and 2 Cs at 3.83 Å", "Te2": "1 Mg at 2.77 Å, 2 La at 3.24 Å and 3 Cs (2 at 3.95 and 1 at 4.26 Å)"}, "shortest_distances_of_other_pairs_Å": {"La–Mg": 3.92}, "lowest_mixture_of_other_formulas": [{"formula": "Cs2Mg3Te4", "space_group": "Ibam", "share_of_atoms": 0.5, "formation_energy_eV_per_atom": -1.228, "structure_is_from": "OQMD"}, {"formula": "La2Te3", "space_group": "Pnma", "share_of_atoms": 0.278, "formation_energy_eV_per_atom": -1.885, "structure_is_by_analogy": true}, {"formula": "CsLaTe2", "space_group": "R-3m", "share_of_atoms": 0.222, "formation_energy_eV_per_atom": -1.759, "structure_is_by_analogy": true}], "energy_above_that_mixture_meV_per_atom": 8}, "notes_on_the_results": {"notes": ["Through its 6 Te, La shares edges with 2 La and 4 Mg, and corners with 2 La (La–Te–La 144°). Through its 4 Te, Mg shares edges with 4 La, and corners with 2 Mg (Mg–Te–Mg 110°). That count leaves out Cs.", "The relaxed crystal is itself among the listed phases, one from OQMD.", "No moments survive from a start with parallel spins.", "The band gap is indirect, from Γ to the zone-boundary point k = (0, 1, 0). The least direct gap lies at the zone-boundary point k = (0, 1, 0). Here k is in the reciprocal axes of the conventional cell."], "on_the_method": {"known_error": "On compounds with a large volume per atom in our tests, it missed measured formation enthalpies by 0.06 eV per atom and volumes by 1.7% on average. Its competing phases and elements may have used any of our builds. Put on one zero, their energies agreed within 0.13 meV per atom in nine of ten, but about one magnetic run in fifty ended in another state."}}, "run_times": {"relaxation_and_ground_state": ["The learned potential PET-MAD, first guess at the structure, which DFT may not use (12 atoms): 9 s on 4 vCPUs (AMD EPYC).", "r²SCAN+rVV10 single point, 2 runs (12 atoms): 19 s (20 k-points) and 25 s (24 k-points, spin-polarised) on 4 vCPUs (Intel Xeon).", "r²SCAN+rVV10 relaxation, 2 runs (12 atoms): 10 s (24 k-points, 6 steps) and 12 s (96 k-points, 2 steps) on 16 vCPUs (Intel Xeon).", "r²SCAN+rVV10 single point with band energies (12 atoms, 24 k-points, bands at 48 k-points): 23 s on 16 vCPUs (Intel Xeon).", "r²SCAN+rVV10 single point with band energies (12 atoms, 24 k-points, bands at 8 k-points): 25 s on 4 vCPUs (Intel Xeon).", "r²SCAN+rVV10+SOC single point with band energies, 2 runs (12 atoms, 20 k-points): 16 s (bands at 7 k-points) and 26 s (with a search for the band edges over many further k-points) on 16 vCPUs (Intel Xeon).", "Together these used 28 vCPU-minutes."]}}